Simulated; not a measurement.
{"formula": "CaMg2Pt2", "space_group": "P4/mbm", "property": "Bader charges", "method": {"name": "r²SCAN, with Bader's analysis of the density", "program": "our DFT code", "known_error": "In our tests on over 100 crystals, our DFT code's and VASP's mean charges of an element differed by 0.01 e in the median, and by about 0.3 e at most, in perchlorates, where our DFT code's match a calculation with all the electrons."}, "notes": ["A Bader charge is not an oxidation state: in a salt it's usually smaller, and in an alloy it also counts how the atoms share the space.", "Our own script averages the atoms' charges, and gives any maximum of the density on a bond between two like atoms of a non-metal or metalloid to those atoms.", "Electrons between the atoms, as in an electride, count as an atom's unless the density has a maximum there.", "The values leave out spin–orbit coupling."], "structure": {"cell": {"a": 7.827, "c": 2.962}, "sites": [["Ca", "2a", 0, 0, 0], ["Mg", "4g", 0.1248, 0.6248, 0], ["Pt", "4h", 0.3284, 0.8284, 0.5]], "relaxed_in": "r²SCAN", "starting_structure": "a calculated one from the Alexandria database"}, "values": {"mean_charges_e": {"Ca": 1.33, "Mg": 1.57, "Pt": -2.23}, "mean_basin_volumes_Å3": {"Ca": 13.6, "Mg": 5.7, "Pt": 32.9}}, "ground_state": {"method": "r²SCAN", "program": "our DFT code", "energy_above_hull_meV_per_atom": 76, "magnetic_order": "none"}, "run_times": {"this_property": ["Our DFT code, r²SCAN single point with Bader charges (10 atoms, 500 k-points): 36 s on 4 vCPUs (Intel Xeon)."]}}